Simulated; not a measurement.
{"formula": "GdBiO3", "space_group": "R-3", "property": "lattice thermal conductivity", "of": {"temperature_K": 600}, "method": {"name": "the phonons' Boltzmann equation with three-phonon, four-phonon and isotope scattering but none by spins, and wave-like tunnelling between branches, on forces from r²SCAN", "program": "The DFT code, phono3py 4.13 and FourPhonon 1.3, with our own scripts for the force constants", "known_error": "In our tests near 300 K, some in PBEsol, crystals that were too anharmonic for this method or had imaginary modes came out at 0.3 to 4 times the measured value."}, "notes": ["The crystal is taken as perfectly ordered, and any mixing of its elements on one kind of site, as in a solid solution, would usually lower the conductivity, and greatly if their masses differ widely.", "The forces are those of the antiferromagnetic state that was calculated, at 0 K. Heat that the spins carry is left out, and so is their scattering of phonons. That scattering would lower the lattice's part, above all where the spins are disordered. In our test at 300 K, MnF₂, MnO and MnTe, and NiO and Fe₂O₃ with a U, came out at 0.7 to 1.4 times their measured conductivities, but Cr₂O₃ at 3.4 times.", "Wavevectors q are in the reciprocal axes of the conventional cell.", "The vibrations are calculated without spin–orbit coupling, which can shift them with such heavy atoms.", "The remaining notes are on the crystal's structure and ground state.", "With spin–orbit coupling a gap in r²SCAN is usually too narrow, so it needn't be nearer the real one than the gap without.", "r²SCAN can choose the wrong magnetic order, or give one to a crystal that really has none."], "caution": "Some of these results are doubtful; see the notes after them.", "structure": {"cell": {"a": 6.103, "c": 14.778}, "sites": [["Gd", "6c", 0, 0, 0.1365], ["Bi", "6c", 0, 0, 0.3562], ["O", "18f", 0.0405, 0.2867, 0.7454]], "relaxed_in": "r²SCAN", "starting_structure": "a calculated one from the Alexandria database"}, "values": {"conductivity_W_per_m_K": null}, "ground_state": {"method": "r²SCAN", "program": "dft", "energy_above_hull_meV_per_atom": 81, "magnetic_order": "antiferromagnetic"}, "notes_on_the_results": {"notes": ["The conductivity isn't settled, since at 600 K the calculated widths of its phonons are on average 10.1% of their frequencies, and we trust this perturbation theory only up to 8%. The fitted force constants give no imaginary phonon.", "The solution itself came to 1.88 W/(m K), as a mean over directions. That and the figures below may be far off, and count as no values. In our tests, crystals that were too anharmonic mostly came out at 0.4 to 0.9 times their measured conductivities, but CuI at 4 times. The force constants were fitted to the forces in 142 randomly displaced supercells, with Born charges found by perturbation theory with PBEsol, on the crystal as relaxed in that.", "By direction, the solution came to 2.00 W/(m K) in the plane of a and b, and 1.65 along c.", "The heat capacity is 2.50 MJ/(m³ K). In displacements as large as classical thermal motion's, the cubic forces are 23% of the harmonic ones. The strongest bonds set that figure, which says little of a loosely held atom. Over all the modes, most of which carry little heat, the phonons' widths are on average 10.1% of their frequencies. Four-phonon collisions make 16% of the scattering of those that carry the heat.", "Half of the heat is carried by phonons below 38 cm⁻¹, and nine tenths below 250, in a spectrum that reaches 597. Half is carried by free paths of over 11 nm, in modes that hold 0.93% of the heat capacity. Half is carried by phonons that are faster than 2.0 km/s, and half by those that live longer than 5.6 ps. These medians follow whichever modes still carry the heat, so more scattering can raise them.", "By frequency, in steps of 50 cm⁻¹ from zero, the shares of the heat are 61, 18, 6, 3, 2, 3 and 2%, with 5% above 350. By branch, counted from the lowest at each wavevector, the first 6 carry 24, 28, 19, 4, 3 and 2%, and the other 24 together 21%.", "These are the 8 modes with the largest shares of the heat on this mesh of 1,215 wavevectors, each with its number of equivalent wavevectors, its frequency, speed and lifetime, and their joint share: branch 2 at q = (1/9, 0, 0), ×6, 15 cm⁻¹, 2.4 km/s, 36 ps, 4.3%; branch 3 at q = (1/9, 0, 0), ×6, 30 cm⁻¹, 4.2 km/s, 9.9 ps, 3.8%; branch 1 at q = (1/9, 0, 0), ×6, 13 cm⁻¹, 2.2 km/s, 33 ps, 3.4%; branch 2 at q = (0, 1/9, 1/5), ×6, 16 cm⁻¹, 2.0 km/s, 31 ps, 2.2%; branch 3 at q = (0, 1/9, 1/5), ×6, 35 cm⁻¹, 4.1 km/s, 7.6 ps, 2.1%; branch 3 at q = (1/9, 0, 1/5), ×6, 31 cm⁻¹, 3.8 km/s, 8.4 ps, 2.1%; branch 2 at q = (1/9, 0, 1/5), ×6, 20 cm⁻¹, 2.3 km/s, 22 ps, 1.9%; branch 1 at q = (1/9, 0, 1/5), ×6, 18 cm⁻¹, 2.1 km/s, 23 ps, 1.8%. The modes nearest Γ also stand for the longer waves that the mesh misses, so their shares, and those of the lowest frequencies, depend on the mesh. The four-phonon rates are sampled at random, so the lifetime and share of a mode that is scattered mostly that way can be far off.", "It would be 14% higher without four-phonon scattering, the same with one isotope of each element, and the same by relaxation times, which treat every collision as resisting the flow. Tunnelling between modes gives 34% of it, or 0.64 W/(m K), which is left out of the shares of the heat above. Our own correction for the longest sound waves, which phono3py's mesh samples poorly, gives 8% of the conductivity. In grains of 100 nm, whose walls scatter every phonon, it is 1.65 W/(m K), or 88% as much. That includes 0.64 W/(m K) of tunnelling, which was calculated again with the walls' scattering added to the modes' widths. Of the heat in those grains, tunnelling aside, half is carried below 46 cm⁻¹ and nine tenths below 281, and the lowest three branches carry 64%. With tunnelling, the conductivity within such a grain is 1.76 W/(m K) along a, 1.76 along b and 1.42 along c. Tunnelling isn't calculated again for the mean values without four-phonon scattering and with one isotope of each element, but is held at 0.64 W/(m K).", "By the fitted force constants, the lowest optical mode at Γ is 102 cm⁻¹, moving the atoms mostly perpendicular to c, with 48% of its kinetic energy on Bi, 42% on Gd and 10% on O; and the lowest mode of the waves that double the cell, at q = (0, 1/2, 1), is 50 cm⁻¹, with 78% of its kinetic energy on Bi and 14% on Gd. A mode can be low because its atoms are heavy, so these shares needn't show which atom is held most loosely.", "At 600 K its phonons are strongly damped. Heat then also shifts their frequencies, which is left out, and can change the value by a third or more.", "A separate calculation of its harmonic spectrum, by frozen waves, found no imaginary mode at its own wavevectors.", "The remaining notes are on the crystal's structure and ground state.", "Without spin–orbit coupling, a wide gap in r²SCAN of an oxide of Bi is typically within about 10% of the measured edge of absorption."]}, "run_times": {"this_property": ["Drawing of randomly displaced supercells: 2 s on 4 vCPUs (AMD EPYC).", "r²SCAN single point, 88 runs (spin-polarised): from 11 s (50 atoms, 4 k-points) to 30 s (50 atoms, 9 k-points) on 16 vCPUs (AMD EPYC), summing to 25 min.", "r²SCAN single point, 58 runs (spin-polarised): from 20 s (30 atoms, 4 k-points) to 46 s (40 atoms, 4 k-points) on 4 vCPUs (AMD EPYC), summing to 32 min.", "PBEsol single point, 2 runs (10 atoms, spin-polarised): 10 s (4×4×4 k-mesh) and 21 s (6×6×6 k-mesh) on 4 vCPUs (AMD EPYC).", "PBEsol relaxation (10 atoms, 4×4×4 k-mesh, spin-polarised, 8 steps): 22 s on 4 vCPUs (AMD EPYC).", "PBEsol single point with band energies (10 atoms, 6×6×6 k-mesh, bands at 80 k-points, spin-polarised): 11 s on 16 vCPUs (AMD EPYC).", "PBEsol single point with band energies (10 atoms, 6×6×6 k-mesh, bands at 12 k-points, spin-polarised): 22 s on 4 vCPUs (AMD EPYC).", "PBEsol DFPT permittivity and Born charges with their ground state (10 atoms, 98 k-points, further k-points of its own for the field's response, spin-polarised): 23 s on 16 vCPUs (AMD EPYC).", "phono3py and FourPhonon, phonon Boltzmann transport with three-phonon scattering and randomly sampled four-phonon processes, after a fit of force constants to given forces (10 atoms, 1,215 three-phonon q-points): 5.8 min on 16 vCPUs (AMD EPYC).", "Together these used 11 vCPU-hours."]}}